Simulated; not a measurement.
{"formula": "Sr7Zr(BO3)6", "space_group": "R-3", "property": "point defect", "of": {"defect": "O vacancy", "site": ["O", "18f", 0.0093, 0.7441, 0.7973]}, "method": {"name": "r²SCAN supercell at one k-point, searched from several starting structures in PBEsol, corrected for its size, and set against HSE06's band edges", "program": "VASP 6.6.1, with our DFT code for the band edges and the permittivity, and pydefect 0.10.1 for the correction", "known_error": "Seven anion vacancies' levels were 0.6 eV from measured ones on average; formation energies were 0.5 eV off for Schottky and Frenkel pairs, nearly all in halides, and a like calculation of neutral oxygen vacancies was 0.8 eV off."}, "notes": ["The remaining notes are on the crystal's structure and ground state.", "The gap in r²SCAN is typically 20 to 30% too narrow, by our tests."], "caution": "Some of these results are doubtful; see the notes after them.", "values": {"host_band_gap_eV": 5.86, "stable_charges": [2, 1, 0, -1], "transition_levels": [{"charges": "+2/+1", "above_valence_band_eV": 3.08, "below_conduction_band_eV": 2.78}, {"charges": "+1/0", "above_valence_band_eV": 3.46, "below_conduction_band_eV": 2.4}, {"charges": "0/-1", "above_valence_band_eV": 5.36, "below_conduction_band_eV": 0.5}], "formation_energy_with_fermi_level_at_valence_band_top_eV": {"+2": -4.4, "+1": -1.31, "0": 2.15, "-1": 7.51}, "formation_energy_with_fermi_level_in_mid_gap_eV": 1.47, "growth_for_these_energies": {"favours_the_defect": "most", "chemical_potentials_from_elements_at_0_K_eV": {"O": -4.36}, "in_equilibrium_with": ["solid Sr₃(BO₃)₂ from the Materials Project", "solid ZrB₂ from the Materials Project", "solid Sr₂Zr₇O₁₆ from the Materials Project"]}, "opposite_growth": {"chemical_potentials_from_elements_at_0_K_eV": {"O": -1.1}, "in_equilibrium_with": ["O₂ gas at 1000 K and 1 bar"], "adds_to_formation_energy_eV": 3.26}, "unpaired_electrons": {"+2": 0, "+1": 1, "0": 0, "-1": 1}, "capture_of_a_carrier": {"charge_before": 1, "captures": "hole", "zero_phonon_line_eV": 3.08, "relaxation_energy_eV": 2.34, "mean_phonon_energy_meV": 77, "huang_rhys_factor": 30.4, "classical_barrier_to_nonradiative_capture_eV": 0.06, "emission_peak_if_radiative_eV": null, "emission_width_at_300_K_eV": null}}, "structure": {"cell": {"a": 12.511, "c": 9.448}, "sites": [["Sr", "3a", 0, 0, 0], ["Sr", "18f", 0.0415, 0.4618, 0.3177], ["Zr", "3b", 0, 0, 0.5], ["B", "18f", 0.055, 0.1997, 0.2426], ["O", "18f", 0.0093, 0.7441, 0.7973], ["O", "18f", 0.0423, 0.1575, 0.3837], ["O", "18f", 0.0501, 0.8678, 0.1564]], "relaxed_in": "r²SCAN", "starting_structure": "a calculated one from the Materials Cloud three-dimensional crystals database, as copied in the data set Massive Atomic Diversity"}, "ground_state": {"method": "r²SCAN", "program": "our DFT code", "energy_above_hull_meV_per_atom": 0, "magnetic_order": "none"}, "notes_on_the_results": {"notes": ["Charges from +2 to −2 were calculated, in a supercell of 64 atoms whose images lie 9.6 Å apart. There, at one mean-value k-point, away from Γ, VASP relaxed eleven defect structures with PBEsol, and then, with r²SCAN, the best at each charge that the defect held. A relaxation stops, often at its first step in the second functional, once it is predicted to gain under 4 meV more in the first or 8 meV in the second, and that gain is counted. One that runs out of steps may have up to 50 meV left. The size correction (after Kumagai and Oba) uses a static permittivity of 10.5 to 11.0 by axis. Of three sites it is on the one that is lowest at a charge of +2, by 0.04 and 0.42 eV in PBEsol. Its other charges were started only there, and on another site its levels may differ.", "Aligned by the mean electrostatic potential, HSE06's valence-band top lies 0.83 eV below r²SCAN's, and its conduction-band bottom 0.36 eV above r²SCAN's, whose gap is 4.67 eV with the supercell's settings. Unless it is said below, a deep level stays put while those edges move, so its depth changes by that edge's shift.", "At a charge of +2, its nearest B (at first 1.36 Å away) moves about 0.4 Å outwards. At a charge of +1, with one unpaired electron and 68% of the atoms' spin on one B and one O, its nearest B (at first 1.36 Å away) moves about 0.05 Å outwards. At a charge of 0, its nearest B (at first 1.36 Å away) moves about 0.15 Å inwards. At a charge of −1, with one unpaired electron and 93% of the atoms' spin on one Zr, its nearest B (at first 1.36 Å away) moves about 0.15 Å inwards.", "At a charge of +1 the defect can capture a hole from the valence-band top, which frees 3.08 eV. The atoms then move, by 4.7 amu^½ Å in mass-weighted distance, and give 2.34 eV to phonons, so the emission peaks at 0.74 eV. Of that relaxation, 0.49 eV is the correction for the cell's size, mostly for the ions' polarisation beyond it. The motion and its forces are only those within the cell. By the forces that set off that motion, the phonons' mean energy is 77 meV, and so the Huang–Rhys factor is 30. That makes the band 1.00 eV wide at half its height in the cold, and 1.05 eV at 300 K. The two states' parabolas cross 0.06 eV up, which is the classical barrier to capture without light. Any error in HSE06's gap passes into these energies. Stiff modes rule the phonons' mean energy, so the Huang–Rhys factor is a lower bound. By these energies so much of what the capture frees goes to phonons that it would hardly give light, so its peak and width are only for information. The hole is taken from its band's edge, though by this method it first traps itself in this crystal, by 1.04 eV, which would lower the zero-phonon line by as much. In our tests in GaN, this method's emission peaks were 0.15 to 0.9 eV too low.", "These numbers aren't settled, and are only for information. With the Fermi level at the valence-band top, the formation energy came out at 13.77 eV at a charge of −2.", "O₂ is taken as no richer than at 1000 K and 1 bar, and all else is at 0 K. With the Fermi level less than 2.20 eV above the valence-band top its energy is below zero, so it would form until it had pushed the Fermi level back.", "By this method, the last electron at a charge of −1 is bound hardly more deeply, if at all, than one that traps itself in the perfect crystal, which gains 1.13 eV with its self-interaction avoided. So it may belong or pass to the host, and that charge may not be stable. HSE06 often makes so wide a gap too narrow, by a few tenths of an eV or, in the widest, by over 2 eV, so levels may lie further from one edge or both than is given, and one just inside the true gap may be missed. The edges' error also passes into the formation energies of charged states, and of those with a shallow or localised carrier."]}, "run_times": {"this_property": ["Our DFT code, r²SCAN single point (32 atoms, 3×3×3 k-mesh): 14 s on 4 vCPUs (AMD EPYC).", "Our DFT code, HSE06 single point with band energies (32 atoms, 3×3×3 k-mesh, bands at 1 k-point): 97 s on 16 vCPUs (AMD EPYC).", "Our DFT code, r²SCAN single point with band energies (32 atoms, 54 k-points, bands at 4 k-points): 9 s on 16 vCPUs (AMD EPYC).", "Our DFT code, r²SCAN DFPT Γ-point phonons, permittivity and Born charges with their ground state (32 atoms, 3×3×3 k-mesh, further k-points of its own for the field's response): 60 s on 16 vCPUs (AMD EPYC).", "pydefect, finite-size charge corrections, 16 runs: 2 to 3 s each on 4 vCPUs (AMD EPYC), summing to 37 s.", "Its runs, timed or not, include those on the perfect crystal, and any on an element, but not those behind its hull of competing phases."]}}